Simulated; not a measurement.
{"material": "A free film of polar orthorhombic (Pca2₁) Hf0.5Zr0.5O2 with (011) faces, 8 layers of cations thick, at its crystal's own lattice, with 1 × (O²⁻ added on the polarisation's positive face and O²⁻ taken off on its negative one) in the cell", "series": ["A free film of polar orthorhombic (Pca2₁) Hf0.5Zr0.5O2 with (011) faces, 8 layers of cations thick, at its crystal's own lattice. What changes is what cancels the polarisation's bound charge.", "A free film of a compound in the phase polar orthorhombic (Pca2₁) with (011) faces, 8 layers of cations thick, at its crystal's own lattice, with 1 × (O²⁻ added on the polarisation's positive face and O²⁻ taken off on its negative one) in the cell. What changes is the compound."], "method": "Plane-wave PAW DFT in VASP 6.6.1, with static nuclei and a 600 eV cutoff, on a neutral periodic film of Zr8Hf8O32 with 14 Å of vacuum and a dipole correction. It was cut from the crystal's r²SCAN+rVV10 structure (indexed on a cell of 5.248, 5.039 and 5.061 Å at 90.0°, 90.2° and 90.0°), with a face of 5.248 × 7.142 Å at 89.9°. Hf and Zr fill alternate planes, which cross the film. Energies are on a 2×1 k-mesh that is shifted off Γ. Levels are on a 2×2 one with Γ, which can miss a band's edge, and so are HSE06's energies, as differences from r²SCAN+rVV10's. One-shot HSE06 is HSE06's energy and levels on r²SCAN+rVV10's orbitals, without self-consistency. There is no vibrational energy, substrate or electrode. The learned potential PET-MAD, with an electrostatic term of ours, relaxed 1061 arrangements of a face on 2 cuts of the crystal, with the inside held, and then 34 whole films. With its steps, r²SCAN+rVV10 relaxed 2 structures, and this is the lowest that keeps the phase. The others ended -0.86 eV from it. No larger cell was searched, and no other phase unless the film fell into it. Every atom was free, with no symmetry. The other functionals' values are single points on that structure and on its crystal's. By our own marks, a film keeps its phase if at most a twentieth of its middle layers' bonds break, as few are new, and as vectors they lie within 0.35 Å of the crystal's on average. A bond that moves by over 1.2 Å counts as broken.", "known_errors": ["We have no measured energy for this sort of ending.", "The crystals' ionisation energies in HSE06, one-shot or self-consistent, against 9 from photoemission on oxides and GaN: 7% off on average (our mark is 10%), and 3 are too large in size; the changes between them are 71% off (mark 50%), and 24 of 27 go the right way. This missed our marks.", "A search with twice the effort, from another seed, found a lower form, by over 0.02 J/m², in 3 of 34 films with an ending or moved ions that keep their phase. The largest gain was 0.09 J/m², or 8% of their mean surface energy.", "The records give the forms so found, but a film with no such start may have missed as much.", "In PBEsol, Quantum ESPRESSO's energies for each area differ from VASP's by 1.1% on average, in 82 of our bare films.", "On average over the 306 of our bare Hf0.5Zr0.5O2 films that had both, one-shot HSE06 differs from self-consistent HSE06 by 0.2% in the energy for each area, +0.05 eV (+0.6%) in the ionisation energy and +0.13 eV (+2.4%) in the gap."], "doubts": ["Some of these results are doubtful; see the notes after them."], "thickness_at_the_crystal's_density_nm": 1.43, "r²SCAN+rVV10_phase": "Of the 81 bonds that its middle has as cut, it has broken 3, and it has made 3 new. As vectors they lie 0.34 Å from the crystal's. The coordination there is 6.9. So it keeps its phase. It is only metastable, as another film that was found lies 0.86 eV a cell (54 meV per cation) lower in r²SCAN+rVV10, at the same lattice. Of the 81 bonds that that one's middle has as cut, it has broken 6, and it has made 4 new. As vectors they lie 0.40 Å from the crystal's. The coordination there is 6.8. So it has left its phase, as it was cut. Of the compound's crystals that we calculated, each turned and strained to fit, the nearest to its middle is monoclinic (P2₁/c), with the atoms a root-mean-square 0.40 Å off, and the next is polar orthorhombic (Pca2₁), at 0.43 Å. That is no close fit.", "energies": {"about": "The film's energy over that of its crystal, for the area of its two faces, so it's their mean.", "excess_energy_J_per_m2": {"r²SCAN+rVV10": 2.028, "r²SCAN": 1.791, "PBEsol": 1.67, "LDA": 1.92, "one-shot HSE06": 1.679, "HSE06": 1.676, "spread_as_percent_of_the_main_value": 18}, "the_compound's_usual_phase": "monoclinic (P2₁/c)", "the_film's_energy_over_that_phase's_crystal_meV_per_cation": {"r²SCAN+rVV10": 631.8, "r²SCAN": 578.3, "PBEsol": 543.6, "LDA": 604.8, "one-shot HSE06": 557.2, "HSE06": 556.7}, "its_own_crystal's_part_of_that_meV_per_cation": {"r²SCAN+rVV10": 38.7, "r²SCAN": 54.6, "PBEsol": 55.2, "LDA": 43.3, "one-shot HSE06": 66.1, "HSE06": 66.5}, "energy_of_the_change_from_the_bare_film_eV": {"for": "each pair of charges", "r²SCAN+rVV10": -0.03, "r²SCAN": 0.063, "PBEsol": 0.085, "LDA": 0.197, "one-shot HSE06": 0.205, "HSE06": 0.212, "methods_agree_on_the_sign": "too close to tell"}}, "r²SCAN+rVV10_stress": {"about": "The film's stress beyond its crystal's, as the mean of its two faces. It's positive where a face would shrink, and x is along the cell's first axis.", "excess_stress_N_per_m": {"xx": -2.06, "yy": 5.7, "xy": 0.26}}, "r²SCAN+rVV10_polarisation": {"the_crystal's_bound_charge_by_formal_charges": "0.91 e on each face of the cell (39 μC/cm²), positive on the bottom", "opposite_charge_of_the_moved_ions_e": 2}, "levels_eV": {"the_top's_vacuum_over_the_bottom's": {"r²SCAN+rVV10": -1.46, "r²SCAN": -1.46, "PBEsol": -1.32, "LDA": -1.33, "HSE06": -1.6}, "about_the_edges": "Against the vacuum beside each face. The film's own edges are its last filled and first empty levels, wherever in the film they lie. The crystal's edges are those of the bulk, placed by the mean potential at the middle layers' cations, so they leave out surface states and confinement.", "the_film's_own_edges": {"r²SCAN+rVV10": {"top": {"ionisation_energy": 5.46, "electron_affinity": 1.74}, "bottom": {"ionisation_energy": 6.92, "electron_affinity": 3.2}, "gap": 3.72}, "one-shot HSE06": {"top": {"ionisation_energy": 6.2, "electron_affinity": 1.37}, "bottom": {"ionisation_energy": 7.66, "electron_affinity": 2.83}, "gap": 4.83}, "HSE06": {"top": {"ionisation_energy": 6.01, "electron_affinity": 1.42}, "bottom": {"ionisation_energy": 7.61, "electron_affinity": 3.03}, "gap": 4.59}}, "the_crystal's_edges": {"r²SCAN+rVV10": {"top": {"ionisation_energy": 5.77, "electron_affinity": 1.19}, "bottom": {"ionisation_energy": 7.23, "electron_affinity": 2.65}, "gap": 4.58}, "one-shot HSE06": {"top": {"ionisation_energy": 6.52, "electron_affinity": 0.72}, "bottom": {"ionisation_energy": 7.98, "electron_affinity": 2.18}, "gap": 5.79}, "HSE06": {"top": {"ionisation_energy": 6.35, "electron_affinity": 0.64}, "bottom": {"ionisation_energy": 7.95, "electron_affinity": 2.24}, "gap": 5.71}}, "change_in_the_crystal's_ionisation_energy_from_the_bare_film_as_the_faces'_mean": {"r²SCAN+rVV10": 0.25, "one-shot HSE06": 0.25, "HSE06": 0.21, "methods_agree_on_the_sign": "yes"}}, "r²SCAN+rVV10_structure": {"about": "Coordinations are Hoppe's effective ones, with their weighted bond lengths. An anion's charge is Bader's, with its hydrogens'. A face's anions are those down to 1.2 Å under its outer layer of cations.", "space_group_within_0.05_A": "P1", "its_cut_leaves_two_like_faces": false, "the_crystal": {"coordination": 6.8, "bond_A": 2.139, "bader_charge_e": 2.67, "anions": ["4 O on 3 cations at 2.11 Å, -1.33 e", "4 O on 4 cations at 2.18 Å, -1.34 e"]}, "layers_of_cations_from_the_top": {"coordination": [4.8, 6.3, 6.3, 7.0, 7.1, 7.1, 6.0, 4.4], "bond_A": [2.05, 2.123, 2.131, 2.155, 2.161, 2.159, 2.119, 2.014], "bader_charge_e": [2.59, 2.65, 2.65, 2.67, 2.67, 2.67, 2.63, 2.57]}, "spacings_between_them_A": [1.692, 1.804, 1.795, 1.719, 1.696, 1.706, 1.858], "their_changes_from_the_crystal's_percent": [-4.8, 0.5, 1.0, -4.2, -4.6, -4.9, 4.6], "each_face's_anions_and_any_foreign_ones_inside": {"top": ["1 O on 2 cations at 2.05 Å, -1.33 e", "3 O on 3 cations at 2.12 Å, -1.32 e"], "bottom": ["3 O on 2 cations at 1.99 Å, -1.26 e", "1 O on 3 cations at 2.14 Å, -1.34 e"]}, "cell_A": [[5.248, 0.0, 0.0], [0.018, 7.142, 0.0], [0.0, 0.0, 27.9]], "fractional_positions": {"O": "0.5004 0.9573 0.7497; 0.2483 0.4886 0.7351; 0.7200 0.4557 0.7230; 0.1084 0.1971 0.6900; 0.2005 0.7623 0.6733; 0.6201 0.1401 0.6644; 0.7241 0.7332 0.6621; 0.3591 0.4682 0.6309; 0.8604 0.3888 0.6087; 0.2483 0.0191 0.6036; 0.7417 0.9704 0.5888; 0.0953 0.7179 0.5675; 0.5954 0.6137 0.5433; 0.2364 0.2745 0.5425; 0.7310 0.2271 0.5296; 0.3878 0.9425 0.5088; 0.8771 0.8389 0.4805; 0.2303 0.5260 0.4783; 0.7405 0.4721 0.4650; 0.0810 0.1559 0.4598; 0.5810 0.0623 0.4228; 0.2458 0.7649 0.4106; 0.3713 0.3800 0.4025; 0.7353 0.7148 0.3978; 0.8880 0.2780 0.3748; 0.2290 0.0201 0.3472; 0.0992 0.5917 0.3369; 0.7386 0.9688 0.3331; 0.5726 0.4564 0.3115; 0.3593 0.8302 0.2761; 0.0089 0.2193 0.2583; 0.8779 0.7217 0.2503", "Zr": "0.4544 0.2265 0.7226; 0.9547 0.9807 0.6503; 0.4461 0.7456 0.5976; 0.9536 0.4876 0.5320; 0.4483 0.2515 0.4737; 0.9566 0.9836 0.4065; 0.4485 0.7426 0.3411; 0.9193 0.4805 0.2815", "Hf": "0.4871 0.6997 0.7195; 0.0069 0.4876 0.6706; 0.5218 0.2415 0.5940; 0.0267 0.0047 0.5309; 0.5202 0.7335 0.4660; 0.0186 0.5074 0.4117; 0.5293 0.2163 0.3548; 0.0244 0.9556 0.2812"}}, "notes_on_the_results": {"doubts": ["By formal charges, the crystal's polarisation and any moved ions leave over 11 μC/cm² on each face. So its energy and stress include those of the field and the changed polarisation throughout it, and aren't its faces' own.", "Any faces with which it leaves its phase are passed over, so its faces needn't be those that it has at other thicknesses.", "The bare film that its change counts from is only metastable, 0.35 J/m² over one that has left the phase, in r²SCAN+rVV10.", "It seems to have split into two opposed polar domains, so no shift is given.", "No barrier towards the lower film was calculated, so this one may only rest on a shoulder on the way there."]}, "run_times": ["a crystal's r²SCAN+rVV10 relaxation in VASP, with steps from PET-MAD, 5 runs (12 to 24 atoms): 246 to 776 s each on 16 vCPUs (AMD EPYC, Intel Xeon).", "a search of the faces with the learned potential PET-MAD, 6 runs (48 atoms): 218 to 866 s each on 16 vCPUs (AMD EPYC, Intel Xeon).", "a film's r²SCAN+rVV10 relaxation in VASP, with steps from PET-MAD, 8 runs (48 atoms): 388 to 2,193 s each on 16 vCPUs (AMD EPYC, Intel Xeon).", "relaxations with the learned potential PET-MAD, 2 runs (48 atoms): 37 to 83 s each on 8 vCPUs (AMD EPYC, Intel Xeon).", "a film's single points in VASP, in r²SCAN+rVV10, r²SCAN, PBEsol and the LDA, with Bader's charges by critic2, 2 runs (48 atoms): 595 to 661 s each on 16 vCPUs (AMD EPYC, Intel Xeon).", "a film's one-shot HSE06 single point in VASP, after one in r²SCAN+rVV10, 2 runs (48 atoms): 777 to 780 s each on 16 vCPUs (AMD EPYC).", "a film's HSE06 single point in VASP, after one in r²SCAN+rVV10, 2 runs (48 atoms): 4,811 to 5,993 s each on 32 vCPUs (AMD EPYC).", "a crystal's single points in VASP, in r²SCAN+rVV10, r²SCAN, PBEsol and the LDA, with Bader's charges by critic2 (12 atoms): 135 s on 8 vCPUs (AMD EPYC).", "a crystal's one-shot HSE06 single point in VASP, after one in r²SCAN+rVV10, 3 runs (12 atoms): 174 to 210 s each on 8 vCPUs (AMD EPYC).", "a crystal's HSE06 single point in VASP, after one in r²SCAN+rVV10, 3 runs (12 atoms): 929 to 1,441 s each on 32 vCPUs (AMD EPYC).", "a crystal's single points in VASP, in r²SCAN+rVV10, r²SCAN, PBEsol and the LDA, with Bader's charges by critic2, 2 runs (12 atoms): 169 to 322 s each on 16 vCPUs (AMD EPYC)."]}